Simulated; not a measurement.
{"formula": "Zr5Ga2Sn", "space_group": "I4/mcm", "property": "electric field gradients and quadrupole couplings", "method": {"name": "r²SCAN", "program": "dft", "known_error": "In our tests on 74 crystals, none a known magnet or with a U, 83 quadrupole couplings lay typically 10% from the measured ones, but small ones can be far off, and in four salts with nearly degenerate d orbitals Fe's Mössbauer splittings were mostly 1.6 to 3 times too large."}, "notes": ["The gradients are for atoms at rest. Vzz is the tensor's principal value of largest size. A coupling is the size of eQVzz/h, for the isotope's tabulated quadrupole moment Q (Stone, IAEA, INDC(NDS)-0833, 2021). A site's number counts its element's sites in the structure's order.", "Spin–orbit coupling is left out, which can move the gradients at and beside Sn. In our tests it moved some heavy elements' by next to nothing, and Bi's in Bi₂Se₃ by over half.", "The gradients are those of the magnetic state, whose order, uneven filling of the orbitals or slight distortion can give a site a gradient or an asymmetry that the structure's symmetry forbids. Where it makes a site's atoms differ, the largest is given. An NQR line leaves out the hyperfine field of that order, which would split it.", "The remaining notes are on the crystal's structure and ground state.", "r²SCAN can give a metal moments that are too large, or that the real one lacks, and can choose the wrong order."], "caution": "Some of these results are doubtful; see the notes after them.", "structure": {"cell": {"a": 7.28, "c": 12.849}, "sites": [["Zr", "4c", 0, 0, 0], ["Zr", "16l", 0.166, 0.666, 0.1458], ["Ga", "8h", 0.3696, 0.8696, 0], ["Sn", "4a", 0, 0, 0.25]], "relaxed_in": "r²SCAN", "starting_structure": "a calculated one from the Alexandria database"}, "values": {"sites": {"Zr1": {"Vzz_1e21_V_per_m2": 9.92, "asymmetry": 0.0, "isotope": "91Zr", "quadrupole_coupling_size_MHz": 42.2, "highest_NQR_line_MHz": 12.7}, "Zr2": {"Vzz_1e21_V_per_m2": 2.2, "asymmetry": 0.35, "isotope": "91Zr", "quadrupole_coupling_size_MHz": 9.35, "highest_NQR_line_MHz": 2.74}, "Ga": {"Vzz_1e21_V_per_m2": 4.21, "asymmetry": 0.79, "Vzz_axis": "at right angles to c (towards a neighbouring Ga)", "isotope": "69Ga", "quadrupole_coupling_size_MHz": 17.4, "highest_NQR_line_MHz": 9.58}, "Sn": {"Vzz_1e21_V_per_m2": 3.12, "asymmetry": 0.0}}}, "ground_state": {"method": "r²SCAN", "program": "dft", "energy_above_hull_meV_per_atom": 19, "magnetic_order": "ferromagnetic"}, "notes_on_the_results": {"notes": ["By Löwdin's projections, Ga's p orbital along the axis of Vzz holds 0.78 electrons, and the two across it 0.95 each on average. These counts move charge from anions to cations, so they compare only between sites with like neighbours, and to about 0.03 electron. In our tests an imbalance of under 0.2 electron followed the gradient poorly.", "At Zr1, Zr2 and Sn, a coarser mesh of k-points may change the gradient by up to a quarter, or by 0.04 × 10²¹ V/m² where it is small."]}, "run_times": {"this_property": ["r²SCAN single point with electric field gradients, 2 runs (16 atoms, spin-polarised): 29 s (245 k-points) and 59 s (600 k-points) on 16 vCPUs (AMD EPYC).", "r²SCAN single point (16 atoms, 245 k-points, spin-polarised): 43 s on 16 vCPUs (AMD EPYC).", "Together these used 35 vCPU-minutes."]}}